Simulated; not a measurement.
{"formula": "As2SeS2", "space_group": "R-3m", "property": "relaxed structure and formation energy", "method": {"name": "r²SCAN+rVV10", "program": "dft", "known_error": "On layered crystals in our tests, it missed measured formation enthalpies by 0.08 eV per atom and volumes by 1.9% on average. Its competing phases and elements may have used any of our builds. Put on one zero, their energies agreed within 0.13 meV per atom in nine of ten, but about one magnetic run in fifty ended in another state."}, "notes": ["The hull is built from a list of measured and predicted phases of these elements, in the same method. Most of those were relaxed by a learned potential and then loosely by DFT, which in a few left the potential's cell as it was.", "The formation energy is relative to grey As, trigonal Se and orthorhombic S₈."], "caution": "Some of these results are doubtful; see the notes after them.", "values": {"formation_energy_eV_per_atom": -0.051, "energy_above_hull_meV_per_atom": 119, "cohesive_energy_eV_per_atom": 3.05, "band_gap_eV": 0.88, "gap_is_direct": false, "least_direct_gap_eV": 1.0, "density_g_per_cm3": 4.57, "volume_Å3_per_atom": 21.3, "magnetic_order": "none", "dimensions_of_bonding": 2, "is_polar": false, "nearest_neighbours_Å": {"As–S": 2.5, "As–Se": 2.78}, "neighbours": {"As": "3 S at 2.50 Å and 3 Se at 2.78 Å [AsS₃Se₃ octahedron, angles 83 to 94°]", "Se": "6 As at 2.78 Å", "S": "3 As at 2.50 Å"}, "lowest_mixture_of_other_formulas": [{"formula": "As2S3", "space_group": "P2_1/c", "share_of_atoms": 0.5, "formation_energy_eV_per_atom": -0.172, "structure_is_from": "the Materials Project"}, {"formula": "As2Se2S", "space_group": "P1", "share_of_atoms": 0.5, "formation_energy_eV_per_atom": -0.152, "structure_is_from": "our own calculations"}], "energy_above_that_mixture_meV_per_atom": 111}, "measured": ["Measured on As2S2Se (amorphous): optical gap 1.79 eV (298 K, glass; edge at 15% transmission, 0.178 cm thick (absorption about 8 cm-1), optical transmission)."], "structure": {"cell": {"a": 3.665, "c": 27.463}, "sites": [["As", "6c", 0, 0, 0.3988], ["Se", "3a", 0, 0, 0], ["S", "6c", 0, 0, 0.2194]], "relaxed_in": "r²SCAN+rVV10", "before_relaxation": {"source": "a calculated one from the Alexandria database", "space_group": "R-3m", "cell": {"a": 3.703, "c": 30.298}, "sites": [["As", "6c", 0, 0, 0.3932], ["Se", "3a", 0, 0, 0], ["S", "6c", 0, 0, 0.2294]]}}, "notes_on_the_results": {"notes": ["DFT reaches this structure both by itself and after a learned potential has taken the relaxation's first steps. No distortion of lower symmetry was looked for, except any that an order of spins or orbitals brings, so the crystal may be unstable against one.", "Through its 3 Se and 3 S, As shares edges with 9 As, and corners with 3 As (As–Se–As 180°).", "The strongest bonds, judged by their lengths, form layers, and the shortest contact between those is S–S at 3.59 Å.", "The crystal lies 119 meV per atom above another structure of this formula, one from our own calculations in space group P2_1/c. That structure has a formation energy of −0.170 eV per atom and 24.3 Å³ per atom, and is listed with 20 atoms in its primitive cell. On its own mesh of k-points, that structure's gap is 1.9 eV in r²SCAN+rVV10.", "No moments survive from a start with parallel spins.", "The band gap is indirect, from a point near k = (0.2, 0, 1.26) to Γ. The least direct gap lies at a point near k = (0, 0.11, 1.26). Here k is in the reciprocal axes of the conventional cell.", "At its size, the gap in r²SCAN+rVV10 is typically 20 to 40% too narrow, by our tests, and can be under half the real one."]}, "run_times": {"relaxation_and_ground_state": ["The learned potential PET-MAD, first guess at the structure, which DFT may not use (5 atoms): 13 s on 4 vCPUs (AMD EPYC).", "r²SCAN+rVV10 single point, 2 runs (5 atoms, 100 k-points, spin-polarised): 6 to 8 s each on 4 vCPUs (AMD EPYC).", "r²SCAN+rVV10 relaxation, 5 runs (5 atoms): from 6 s (64 k-points, 3 steps) to 18 s (432 k-points, 6 steps) on 4 vCPUs (AMD EPYC), summing to 52 s.", "r²SCAN+rVV10 single point with band energies, 4 runs (5 atoms, 338 k-points): from 7 s (bands at 24 k-points) to 13 s (bands at 127 k-points) on 4 vCPUs (AMD EPYC), summing to 37 s.", "Together these used 7.7 vCPU-minutes."]}}